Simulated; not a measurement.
{"property": "adsorption energy", "adsorbate": "F2", "adsorbate_name": "fluorine", "adsorbate_formula": "F2", "surface": "bare Cu(100)", "series": ["Adsorption of fluorinating gases on bare Cu(100), changing the gas"], "definition": "The energy of the slab with one adsorbate, less those of the relaxed clean slab and the free adsorbate, so that a negative one means binding. It has no zero-point, thermal or spin–orbit term.", "method": "Plane-wave PAW DFT, with a dipole correction and Gaussian smearing of 0.2 eV, extrapolated to none. r²SCAN+rVV10 relaxed the slabs at a cutoff of 570 eV with a shifted 2×2 mesh, and their energies are single points with a shifted 4×4 mesh. rev-vdW-DF2, vdW-DF2 and RPBE each relaxed the lowest structure and its references again, with no search of its own (so a looser form may be lower in it) and with the slab scaled to its own lattice, at 510 eV (570 for vdW-DF2). The free adsorbate is in a box, at Γ with 0.01 eV of smearing. The DFT code's cutoffs are the middle of a smooth edge, and its single points have its search for lower electronic states. The slab's runs have no spin.", "slab": "The slab was cut from the bulk crystal, with 4 atomic layers. The lowest 2 are held at the bulk's places. Its cell has 64 Cu, and one adsorbate on one side, which is 0.99 per nm².", "search": "The learned potential PET-MAD with D3 and another learned potential proposed poses from 208 starts and 24 further moves. DFT took a few steps in 7 trials, and went on to relax 5. The search was for the whole molecule, and didn't look for its reactions, whose products may lie much lower. Starts were put in contact, so a barrier may lie between the gas and a structure here.", "known_errors": "Against 21 measured energies of atoms, CH₃, CO and NO on late transition metals, most at a higher coverage than ours, r²SCAN+rVV10 failed our check. It missed them by 0.55 eV on average (23% of their mean), always binding too strongly, and changes between like cases by 0.14 eV (38%). The other methods' errors in the energies were 20% in rev-vdW-DF2, 8% in vdW-DF2 and 8% in RPBE. For CO and NO alone r²SCAN+rVV10's error was 51%, and it put CO on another site on 4 of 5 metals where it is measured on top. None of those adsorbates had F. Against the RPA on its own structures, on Cu, Ru, Mo and TiN, r²SCAN+rVV10 bound molecules more strongly by 0.42 eV on average (44%, in 38 cases), and atoms and radicals by 0.45 eV (12%, in 17). rev-vdW-DF2 did so by 21% and 13%. In 70 random cases, two searches that were at least as thorough as this one differed by over 0.05 eV in five (by up to 1.2 eV, or about 50%), and in a sixth only one of them found a minimum with the molecule whole. So a lower structure is missed in a few per cent or more. In 25 cases, 1.3 to 2 times the area moved the energy by 0.02 eV on average (1%), and 0.19 at most. On ten metallic faces two more held layers moved CO's and O's energies by 0.06 eV on average (2%), and by 0.13 at most.", "outcome": "No start stayed whole when DFT relaxed it, even one that began with no bond to the surface, so there is no value for the whole adsorbate. The rest is for the lowest product of those starts or of the same at other sites, which needn't be the lowest that there is.", "energy_of_that_product_eV": {"r²SCAN+rVV10": -6.71, "rev-vdW-DF2": -6.06, "vdW-DF2": -6.22, "RPBE": -5.6}, "agreement": "The 4 functionals agree on the sign. They span 1.11 eV, or 17% of r²SCAN+rVV10's value.", "in_r²SCAN+rVV10": {"geometry": {"about": "A bond here is a distance within 0.4 Å of the sum of two covalent radii, or 0.3 Å with H.", "binding": "It is split into 2 × F (bonded to the surface's Cu). Within the adsorbate 1 F–F bond opened.", "bonds_to_the_surface": {"adsorbate F to surface Cu": {"ang": [1.93, 1.93, 1.93, 1.93], "bond_index_ICOBI": [0.16, 0.16, 0.16, 0.16]}}, "height_of_its_lowest_F_over_the_outermost_Cu_ang": 1.46, "largest_move_in_the_slab_but_for_H_ang": {"Cu": 0.12}, "shortest_distance_to_its_periodic_images_ang": 7.06}, "rVV10's_term_within_the_whole_eV": -0.13, "bader_charges_e": {"net_on_the_adsorbate's_atoms": -1.42, "at_its_closest_bonds_before_and_after": {"adsorbate F": [0.0, -0.71], "surface Cu": [-0.02, 0.26]}}, "dipole_of_the_free_adsorbate_debye": 0.0, "work_function_clean_and_covered_eV": [4.66, 5.17], "d_band_centre_of_the_clean_site_from_the_fermi_level_eV": {"Cu": -2.5}, "structure": {"about": "In Å, from the slab's nearest atom, with z along the outward normal.", "cell_ang": [[10.07, 0.0, 0.0], [0.0, 10.07, 0.0], [0.0, 0.0, 22.0]], "adsorbate": ["F 0.21 -1.34 1.38", "F -2.80 -1.34 1.38"], "nearest_atoms_of_the_slab": ["Cu 0.00 0.00 0.00", "Cu 0.00 -2.68 0.00", "Cu -2.58 -2.68 0.00", "Cu -2.58 0.00 0.00", "Cu -5.10 -2.61 -0.11", "Cu -5.10 -0.07 -0.11", "Cu 2.52 -2.61 -0.11", "Cu 2.52 -0.07 -0.11", "Cu -3.79 -1.34 -1.82", "Cu 1.21 -1.34 -1.82", "Cu -1.29 -1.34 -1.79"]}}, "as_the_other_functionals_relaxed_it": {"rev-vdW-DF2": {"lattice_longer_by_percent": 1.3, "bond_from_its_F_to_Cu_ang": 1.96}, "vdW-DF2": {"lattice_longer_by_percent": 5.4, "bond_from_its_F_to_Cu_ang": 2.0}, "RPBE": {"lattice_longer_by_percent": 3.2, "bond_from_its_F_to_Cu_ang": 2.0}}, "orbital_levels_from_the_vacuum_eV": {"about": "An empty level within 1.2 eV of the vacuum is left out.", "r²SCAN+rVV10": {"free_adsorbate": {"highest_filled": -9.88, "lowest_empty": -5.14}}}, "runs_below": "They are those on the slab with its adsorbate, and any that ran out of memory. The references' had like inputs, and are left out with their warnings. The first steps were stopped after six on purpose, which the DFT code can call a failure.", "run_times": ["relaxations with a learned potential, and not DFT (66 atoms): 24 s on one shared H100.", "search for poses with the learned potential PET-MAD-S 1.6.0 and D3 (66 atoms): 495 s on 16 vCPUs (AMD EPYC).", "r²SCAN+rVV10 first steps from several poses in the DFT code, 2 runs (66 atoms): 485 to 740 s each on 8 vCPUs (AMD EPYC, Intel Xeon).", "r²SCAN+rVV10 relaxation, 4 runs (66 atoms): 60 to 578 s each on 8 vCPUs (AMD EPYC, Intel Xeon).", "r²SCAN+rVV10 single point, 2 runs (66 atoms): 168 to 569 s each on 16 vCPUs (AMD EPYC).", "rev-vdW-DF2 relaxation (66 atoms): 53 s on 8 vCPUs (AMD EPYC).", "rev-vdW-DF2 single point (66 atoms): 55 s on 16 vCPUs (AMD EPYC).", "vdW-DF2 relaxation (66 atoms): 278 s on 8 vCPUs (Intel Xeon).", "vdW-DF2 single point (66 atoms): 70 s on 16 vCPUs (AMD EPYC).", "RPBE relaxation (66 atoms): 87 s on 8 vCPUs (Intel Xeon).", "RPBE single point (66 atoms): 60 s on 16 vCPUs (Intel Xeon)."]}